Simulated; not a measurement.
{"formula": "CaMn2Cm2Ti2O12", "space_group": "P1", "property": "relaxed structure and formation energy", "method": {"name": "r²SCAN+U (U = 1.7 eV on Mn and 1.4 eV on Ti)", "program": "dft", "known_error": "On oxides and halides with a U in our tests, it missed measured formation enthalpies by 0.03 eV per atom and volumes by 1% on average."}, "notes": ["DFT took every step of the relaxation. No distortion of lower symmetry was looked for, except any that an order of spins or orbitals brings, so the crystal may be unstable against one.", "The values with spin–orbit coupling rest on a further run, with no atom moved and the spins started along c. All the others leave it out. With Pa to Cm we haven't tested the coupling's effect on the formation energy against measurement, and it can differ much between functionals and between programs.", "The hull is built from a list of measured and predicted phases of these elements, in the same method. Most of those were relaxed by a learned potential and then loosely by DFT, which in a few left the potential's cell as it was.", "The energies of the metals with a U, and of O₂, F₂ and Cl₂, each have a shift that is fitted to measured formation enthalpies.", "The density takes Cm's mass number as 247.", "A label such as Mn1 counts that element's sites, in the structure's order.", "Our list of phases has no other structure of this formula, so none was compared.", "Nearly all the compounds of Cm from which the hull is built are copies of like elements' compounds, so a missing competing phase is likelier than usual.", "Curium has no stable isotope, so this crystal is radioactive.", "In our tests on oxides, the gap in r²SCAN with a U missed measured ones by 0.5 eV on average, and was about as often too wide as too narrow.", "With spin–orbit coupling a gap in r²SCAN+U is usually too narrow, so it needn't be nearer the real one than the gap without.", "r²SCAN+U can choose the wrong magnetic order, or give one to a crystal that really has none."], "caution": "Some of these results are doubtful; see the notes after them.", "structure": {"cell": {"a": 5.325, "b": 5.368, "c": 7.58, "alpha": 89.77, "beta": 90.01, "gamma": 89.64}, "sites": [["Ca", "1a", 0.0019, 0.0051, 0.0003], ["Mn", "1a", 0.0069, 0.5371, 0.2503], ["Mn", "1a", 0.5061, 0.0323, 0.7514], ["Cm", "1a", 0.0166, 0.0755, 0.5], ["Cm", "1a", 0.5139, 0.4977, 0.0003], ["Ti", "1a", 0.0082, 0.5434, 0.735], ["Ti", "1a", 0.5067, 0.0239, 0.2638], ["O", "1a", 0.077, 0.5446, 0.0054], ["O", "1a", 0.2065, 0.8252, 0.2766], ["O", "1a", 0.2145, 0.8328, 0.7251], ["O", "1a", 0.2733, 0.3112, 0.282], ["O", "1a", 0.2783, 0.307, 0.7197], ["O", "1a", 0.4388, 0.0508, 0.9961], ["O", "1a", 0.576, 0.0209, 0.5051], ["O", "1a", 0.7238, 0.7633, 0.7984], ["O", "1a", 0.7304, 0.7566, 0.2033], ["O", "1a", 0.7794, 0.2513, 0.7888], ["O", "1a", 0.7895, 0.2579, 0.213], ["O", "1a", 0.9417, 0.5292, 0.4957]], "relaxed_in": "r²SCAN+U (U = 1.7 eV on Mn and 1.4 eV on Ti)", "before_relaxation": {"source": "a guess, made by putting other elements into another crystal's structure, with its cell estimated from like compounds, by learned potentials and a fit to DFT's volumes", "space_group": "P1", "cell": {"a": 5.302, "b": 5.363, "c": 7.566, "alpha": 89.75, "beta": 89.92, "gamma": 89.65}, "sites": [["Ca", "1a", 0, 0, 0], ["Mn", "1a", 0.0075, 0.535, 0.2497], ["Mn", "1a", 0.5062, 0.0315, 0.7515], ["Cm", "1a", 0.0139, 0.0796, 0.5002], ["Cm", "1a", 0.5145, 0.4921, 0.0007], ["Ti", "1a", 0.0104, 0.5456, 0.7343], ["Ti", "1a", 0.5045, 0.019, 0.2637], ["O", "1a", 0.0742, 0.546, 0.0046], ["O", "1a", 0.205, 0.8281, 0.2755], ["O", "1a", 0.2109, 0.8341, 0.7255], ["O", "1a", 0.2776, 0.3127, 0.2798], ["O", "1a", 0.2788, 0.3107, 0.7221], ["O", "1a", 0.4387, 0.0494, 0.9966], ["O", "1a", 0.5695, 0.0217, 0.5031], ["O", "1a", 0.7229, 0.7597, 0.797], ["O", "1a", 0.7265, 0.7548, 0.205], ["O", "1a", 0.7831, 0.2476, 0.7869], ["O", "1a", 0.7922, 0.2534, 0.2142], ["O", "1a", 0.945, 0.5302, 0.497]]}}, "values": {"formation_energy_eV_per_atom": -2.964, "energy_above_hull_meV_per_atom": 60, "band_gap_eV": 1.68, "density_g_per_cm3": 7.14, "volume_Å3_per_atom": 11.4, "magnetic_order": "antiferromagnetic", "kind_of_order_is_decided_in_this_method": true, "net_moment_μB_per_formula_unit": 0.0, "formation_energy_with_spin_orbit_eV_per_atom": -2.956, "band_gap_with_spin_orbit_eV": 1.22, "dimensions_of_bonding": 3, "is_polar": true, "nearest_neighbours_Å": {"Ti–O": 1.85, "Mn–O": 1.88, "Ca–O": 2.34, "Cm–O": 2.34}, "neighbours": {"Ca": "12 O (8 at 2.34 to 2.55 and 4 at 2.93 to 3.07 Å) [distorted CaO₁₂ cuboctahedron]", "Mn1 and Mn2": "6 O at 1.88 to 1.92 Å [MnO₆ octahedron, angles 85 to 95°]", "Cm1 and Cm2": "10 O at 2.34 to 3.01 Å [2 more O at 3.17 to 3.22 Å]", "Ti1 and Ti2": "6 O at 1.85 to 2.08 Å [TiO₆ octahedron, uneven bonds, angles 84 to 97°]", "O1": "1 Mn at 1.89 Å, 1 Ti at 2.08 Å (Mn–O–Ti 158°), 1 Cm at 2.34 Å and 2 Ca at 2.50 and 2.93 Å", "O2, O3, O8 and O9": "1 Mn at 1.88 to 1.91 Å, 1 Ti at 1.91 to 1.97 Å (Mn–O–Ti 152 to 158°), 1 Cm at 2.37 to 2.39 Å and 1 Ca at 2.50 to 2.55 Å", "O4 and O5": "1 Mn at 1.88 to 1.92 Å, 1 Ti at 1.92 to 1.98 Å (Mn–O–Ti 164 to 166°) and 2 Cm at 2.49 to 2.68 Å", "O6": "1 Mn at 1.89 Å, 1 Ti at 2.06 Å (Mn–O–Ti 158°), 1 Ca at 2.34 Å and 2 Cm at 2.44 and 2.99 Å", "O7": "1 Ti at 1.87 Å, 1 Mn at 1.91 Å (Ti–O–Mn 157°) and 1 Cm at 2.37 Å", "O10 and O11": "1 Mn at 1.90 to 1.92 Å, 1 Ti at 2.00 to 2.03 Å (Mn–O–Ti 156 to 157°), 1 Ca at 2.38 to 2.39 Å and 2 Cm at 2.51 to 2.70 Å", "O12": "1 Ti at 1.85 Å, 1 Mn at 1.89 Å (Ti–O–Mn 158°) and 2 Cm at 2.47 and 2.96 Å"}, "shortest_distances_of_other_pairs_Å": {"Cm–Ti": 3.09, "Mn–Cm": 3.11, "Ca–Mn": 3.14, "Ca–Ti": 3.2, "Mn–Ti": 3.67, "Ca–Cm": 3.7}, "lowest_mixture_of_other_formulas": [{"formula": "Cm2Ti2O7", "space_group": "P2_1", "share_of_atoms": 0.434, "formation_energy_eV_per_atom": -3.535, "structure_is_by_analogy": true}, {"formula": "Ca2Mn3O8", "space_group": "C2/m", "share_of_atoms": 0.342, "formation_energy_eV_per_atom": -2.432, "structure_is_from": "the Materials Project"}, {"formula": "Cm2Ti4O11", "space_group": "C2/c", "share_of_atoms": 0.112, "formation_energy_eV_per_atom": -3.455, "structure_is_by_analogy": true}, {"formula": "Mn2CmO5", "space_group": "Pbam", "share_of_atoms": 0.105, "formation_energy_eV_per_atom": -2.572, "structure_is_by_analogy": true}, {"formula": "O2", "share_of_atoms": 0.007}], "energy_above_that_mixture_meV_per_atom": 60}, "notes_on_the_results": {"notes": ["Through its 12 O, Ca shares faces with 4 Mn, 5 Cm and 4 Ti, an edge with 1 Cm, and corners with 4 Ca. Through its 6 O, each Mn shares faces with 2 Ca and 2 Cm, edges with 2 Cm, and corners with 6 Ti. Through its 10 O, Cm1 shares faces with 2 Ca, 2 Mn and 2 Ti, edges with 2 Mn and 2 Ti, and corners with 8 Cm. Through its 10 O, Cm2 shares faces with 3 Ca, 2 Mn and 2 Ti, edges with 1 Ca, 2 Mn and 2 Ti, and corners with 8 Cm. Through its 6 O, each Ti shares faces with 2 Ca and 2 Cm, edges with 2 Cm, and corners with 6 Mn.", "The formation energy is relative to fcc Ca, Mn's fitted energy, antiferromagnetic distorted double hcp Cm, Ti's fitted energy and O₂'s fitted energy.", "The relaxed crystal is itself among the listed phases, one built by analogy with a form of CaNd₂Mn₂Ti₂O₁₂.", "Occupations of the d shells' natural orbitals, out of 1 for each spin, with U = 1.7 eV on Mn and 1.4 eV on Ti: Mn1, majority 0.99 × 3, 0.47, 0.46 and minority 0.32 × 2, 0.15, 0.14, 0.13; Mn2, majority 0.99 × 3, 0.47 × 2 and minority 0.32 × 2, 0.14 × 3; Ti1, 0.28 × 2, 0.19, 0.18, 0.17 in both spins; Ti2, 0.28 × 2, 0.19, 0.18, 0.17 in both spins.", "Whether the band gap is direct is left open, since the calculated cell, of 38 atoms, is nearly 4 copies of a smaller one, whose bands it folds together.", "Its band edges weren't searched for again with spin–orbit coupling, so its gap with that may be too wide."]}, "run_times": {"relaxation_and_ground_state": ["r²SCAN+U single point, 33 runs (spin-polarised): from 19 s (38 atoms, 16 k-points, light settings) to 4.7 min (19 atoms, 192 k-points) on 16 vCPUs, summing to 40 min.", "r²SCAN+U single point, 13 runs (19 atoms, spin-polarised, light settings): from 1.7 min to 2.2 min (both of those: 36 k-points) on 4 vCPUs (Intel Xeon), summing to 25 min.", "r²SCAN+U relaxation, 2 runs (spin-polarised): 2.8 min (38 atoms, 30 k-points, 6 steps) and 4.2 min (19 atoms, 48 k-points, 7 steps) on 16 vCPUs.", "r²SCAN+U single point with band energies, 4 runs (38 atoms, spin-polarised): from 2.0 min (18 k-points, bands at 13 k-points) to 12 min (96 k-points, bands at 107 k-points) on 16 vCPUs (Intel Xeon), summing to 30 min.", "r²SCAN+U+SOC single point with band energies (38 atoms, 18 k-points, bands at 13 k-points): 12 min on 16 vCPUs (Intel Xeon).", "Together these used 25 vCPU-hours."]}}